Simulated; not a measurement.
{"subject": "Segregation of In in place of Cu to the Σ5 (310)[001] symmetric tilt boundary of CuAl2 (θ phase)", "series": ["Guests in place of Cu at the Σ5 (310)[001] symmetric tilt boundary of CuAl2 (θ phase), in which the guest changes", "In in place of Cu at the grain boundaries of CuAl2 (θ phase), in which the boundary changes"], "method": "Plane-wave PAW r²SCAN, at a cutoff of 450 eV, with no spin–orbit coupling, zero-point energy or entropy. The periodic cell has 168 sites and one guest for every 0.91 nm² of the boundary, 9.6 Å from its images. Its size is fixed, and its second boundary, whose atoms are held, is 13.4 Å away. The learned potential PET-MAD proposed forms at the boundary from 24 starts. r²SCAN relaxed 3 of those forms, mostly the likeliest to be lowest. The perfect crystal, in a cell of 96 sites, was searched likewise. Throughout, the perfect crystal included, the guest replaces one Cu atom. It may prefer another sort of site, which isn't compared here. A guest beside a vacancy wasn't tried, and a large one may lie lower there. Relaxations ran to 0.015 eV/Å, looser than the program's default, on 4 k-points with a Gaussian smearing of 0.25 eV. Each energy is a single point on 23 k-points, at a smearing of 0.15 eV, with a search for lower electronic states, extrapolated to no smearing. In those the program solves a few k-points and interpolates to the rest, which isn't its default, and the search's trials take a coarser mesh. The other cells' meshes are about as dense. The other methods are such single points on r²SCAN's lowest structures, scaled to their own volume of CuAl2: PBEsol (360 eV, lengths × 1.0011) and RPBE (360 eV, lengths × 1.0199). Neighbours are an element's atoms up to 1.25 times as far as its nearest. A segregation energy is a form's energy less that of the guest's lowest form in the perfect crystal, so a negative one means that the boundary binds it. Whether the guest would dissolve or precipitate isn't tested.", "known_errors": "In our tests on 6 cases in conducting compounds, twice the area moved the lowest segregation energy by 0.03 eV on average (3% of the mean size, and at most 0.05 eV), and the change in the work of separation by 0.02 eV on average (2% of the mean size, and at most 0.03 eV). Harder searches on other potentials found a form over 0.05 eV lower, in the bulk or at the boundary, in 1 of 20 random cases, and on the faces in 1 of 20. The wider cells were of NiAl, RuAl and TiN, the searches were in those, ZrN and TaN, and neither had a silicide or an antisite.", "lab_check": "Too few measurements could be compared to pass or fail our segregation energies in conducting compounds. Against the only one, a loosely measured free energy in NiAl, r²SCAN bound the guest too strongly, by 438% of the measured size.", "clean_boundary": {"method": "r²SCAN", "crystal": "θ phase", "sigma": 5, "disorientation_deg": 36.87, "energy_J_m2": 0.273, "excess_volume_A": 0.07, "work_of_separation_J_m2": 2.49, "roomiest_hole_radius_A": 1.96, "roomiest_hole_radius_in_the_bulk_A": 1.85, "repeat_in_coincidence_cells": 1, "found_by": "A search of 829 trials on interatomic potentials, ranked by the learned PET-MAD, varied the grains' slide, the boundary's number of atoms and its repeat, at the crystal's composition. r²SCAN relaxed the lowest candidates, and this is the lowest of those that ended soundly, or the simplest that ties with it."}, "in_the_perfect_crystal": [{"form": "in place of Cu", "r²SCAN": {"site_without_the_guest": {"neighbours": "2 Cu at a mean 2.40 Å and 8 Al at a mean 2.56 Å", "Voronoi_volume_A3": 12.1}, "guest_to_neighbours_A": {"Cu": [2.45, 2.45], "Al": [2.76, 2.76, 2.76, 2.76, 2.76, 2.76, 2.76, 2.76]}, "guest_Voronoi_volume_A3": 14.9, "largest_move_of_the_host_A": 0.21, "guest_Bader_charge_e": -1.33}}], "at_the_boundary": [{"form": "in place of Cu, 2.0 Å from the plane", "such_places_per_nm2": 8.78, "r²SCAN": {"site_without_the_guest": {"neighbours": "2 Cu at a mean 2.40 Å and 8 Al at a mean 2.57 Å", "Voronoi_volume_A3": 12.3}, "guest_off_that_site_A": 0.35, "guest_to_neighbours_A": {"Cu": [2.43, 2.57], "Al": [2.65, 2.78, 2.81, 2.81, 2.86, 2.87, 2.92, 3.07]}, "guest_Voronoi_volume_A3": 16.5, "largest_move_of_the_host_A": 0.54, "guest_Bader_charge_e": -0.73, "segregation_energy_eV": -0.3}}, {"form": "in place of Cu, on the plane", "such_places_per_nm2": 4.39, "r²SCAN": {"site_without_the_guest": {"neighbours": "2 Cu at a mean 2.40 Å and 8 Al at a mean 2.57 Å", "Voronoi_volume_A3": 12.3}, "guest_to_neighbours_A": {"Cu": [2.46, 2.46], "Al": [2.75, 2.75, 2.75, 2.79, 2.79, 2.85, 2.87, 2.87]}, "guest_Voronoi_volume_A3": 15.6, "largest_move_of_the_host_A": 0.39, "guest_Bader_charge_e": -1.07, "segregation_energy_eV": -0.19}}], "lowest_form": {"segregation_energy_eV": {"r²SCAN": -0.3, "PBEsol": -0.2, "RPBE": -0.23}, "agreement": "The methods agree on the sign. In r²SCAN, PBEsol and RPBE the boundary binds the guest. They span 0.10 eV, or 33% of the largest."}, "cohesion": {"method": "The cell is parted at a cut whose work is within 3% of the least that was found for the clean boundary, by 13 Å of vacuum, with a dipole correction, and relaxed. The change in the work of separation is the guest's energy on the faces less that in its lowest form at the boundary (Rice and Wang's measure), so a positive one strengthens it and a negative one embrittles it. This is ideal brittle parting, with no plasticity, and it matters only as far as the guest gathers there. r²SCAN relaxed 2 of the potential's forms on the faces.", "lab_check": "Too few measurements could be compared to pass or fail our changes to cohesion in conducting compounds. r²SCAN had the right sign for 0 of 2 guests that mechanical tests find to strengthen NiAl's boundaries, or for 2 of 2 with the guest left where the cut finds it. No other compound was checked.", "with_the_guest_in_its_lowest_form_on_or_just_under_either_face": {"form": "in place of Cu, 0.7 Å beyond the outermost plane of a face that ends in Al and Cu", "r²SCAN": {"site_without_the_guest": {"neighbours": "2 Cu at a mean 2.40 Å and 5 Al at a mean 2.50 Å"}, "guest_off_that_site_A": 0.97, "guest_to_neighbours_A": {"Cu": [2.53, 2.63], "Al": [2.87, 2.88, 3.15, 3.16, 3.41]}, "largest_move_of_the_host_A": 0.28, "guest_Bader_charge_e": 0.1, "change_in_work_function_eV": -0.18, "segregation_energy_eV": -2.38}, "change_in_work_of_separation_eV_per_guest": {"r²SCAN": -2.08, "PBEsol": -1.96, "RPBE": -1.83}, "at_this_coverage": {"r²SCAN": {"J_m2": -0.37, "percent_of_the_clean_work": -14.7}}, "agreement": "The methods agree on the sign. In r²SCAN, PBEsol and RPBE it lowers the work of separation of the boundary. They span 0.25 eV, or 12% of the largest."}, "with_the_guest_left_where_that_cut_finds_it": "the same form"}, "structure": {"about": "The lowest form at the boundary, relaxed in r²SCAN, in Å, from the guest outwards. The boundary is normal to z.", "cell": [[9.599, 0.0, 0.0], [-2.4, 9.489, 0.0], [0.0, 0.0, 26.702]], "atoms": "In 0.00 0.00 0.00; Cu -2.36 -0.09 -0.57; Cu 2.55 -0.12 -0.25; Al 1.59 -1.08 1.83; Al 1.61 2.26 0.02; Al -1.19 1.63 -1.95; Al -0.99 1.46 2.19; Al 1.41 -2.42 -0.58; Al -1.08 -1.74 -2.01; Al 1.37 0.13 -2.58; Al -1.01 -1.89 2.20; Al -3.22 -0.37 1.66; Cu 0.25 -0.15 3.72; Cu 0.25 3.59 1.73; Al -3.40 2.11 0.04; Al -0.98 3.89 -0.51; Al -3.46 -2.33 -0.53; Al -0.99 -4.12 0.23; Al 1.49 2.07 3.41; Al 1.32 3.32 -2.43; Al 3.79 1.21 1.75; Cu -2.15 -0.14 3.78; Al 1.43 -3.73 1.78; Al 3.73 1.51 -1.83; Al -3.55 0.11 -2.65; Cu 0.12 1.79 -4.06; Cu 0.15 -3.96 -2.07; Al -1.06 -0.44 -4.33; Al 3.74 -1.67 -1.91; Cu -2.18 3.59 1.72; Al 1.36 -2.33 -3.67; Cu 2.67 -0.13 3.74; Cu -4.70 -0.12 -0.25; Cu 2.66 3.59 1.77; Al 4.13 -1.79 1.78; Al 1.41 -2.37 4.13; Cu -2.25 -3.95 -2.08; Cu -2.30 1.81 -4.13; Cu 2.52 1.81 -4.06; Cu 2.57 -3.96 -2.10; Al -3.31 -3.69 1.74; Al -3.44 2.08 3.41; Al -3.49 3.32 -2.42; Al -0.98 -4.33 3.34; Al -0.96 1.48 5.27; Al -3.45 -2.35 -3.70; Al -1.07 4.04 -3.78; Al -0.95 3.86 4.00; Al 3.84 -4.17 0.22; Al 3.73 -0.45 -4.31; Al -0.99 -1.72 5.37; Al -3.39 -2.35 4.00; Al -1.04 -3.66 -4.35; Al 1.34 0.21 -5.66; Cu -4.59 -0.15 3.68; Cu -4.57 3.55 1.73; Al 1.43 0.10 5.97; Cu 0.16 -2.04 -5.91; Cu -4.69 1.81 -4.07; Al 3.86 -4.19 3.28; Al -3.47 0.20 -5.67; Cu -2.24 -2.04 -5.93; Cu 4.96 -3.94 -2.08; Al 3.73 4.04 -3.78; Al 3.83 1.47 5.26; Al 1.35 3.43 -5.61; Al -1.05 2.07 -6.30; Al 3.81 3.87 4.01; Cu 2.56 -2.04 -5.91; Al 3.84 -1.70 5.36; Al 3.76 -3.67 -4.35; Al 1.42 3.29 5.83; Al -3.38 0.11 5.96; Cu 0.21 -3.99 5.57; Al -5.76 3.91 -0.52; Cu -2.19 -3.97 5.56; Cu 2.63 -3.97 5.55; Al -3.46 3.45 -5.62; Al -3.39 3.28 5.84; Al -1.02 -0.38 -7.43; Al 3.74 2.07 -6.29; Al 1.42 -2.34 7.13; Al 1.37 -4.27 -6.20; Cu 0.22 1.76 7.47; Al -0.98 -0.48 7.74; Cu 4.96 -2.04 -5.92; Cu -2.18 1.76 7.48; Cu 2.62 1.76 7.48; Al -3.38 -2.33 7.12; Al -3.43 -4.27 -6.19; Al 1.39 1.44 -8.04; Al -0.98 3.99 7.22; Al 3.78 -0.38 -7.43; Al -1.02 -3.56 -7.57; Al 1.38 -1.76 -8.13; Cu 5.02 -3.96 5.55; Al 3.82 -0.48 7.74; Cu 0.18 3.70 -7.86; Al -0.99 -3.70 7.81; Al -3.42 1.44 -8.04; Cu -4.58 1.76 7.48; Cu -2.23 3.71 -7.87; Al -3.42 -1.76 -8.13; Cu 2.57 3.70 -7.87; Al 3.77 -3.56 -7.57; Al 1.42 0.19 9.08; Al 3.82 -3.69 7.80; Cu 0.22 -2.05 9.35; Al -1.01 2.08 -9.37; Cu 0.23 -0.13 -9.65; Al -3.38 0.19 9.08; Al 1.42 3.40 9.03; Cu -2.18 -2.06 9.35; Cu -4.62 3.69 -7.86; Cu -2.23 -0.13 -9.65; Cu 2.62 -2.05 9.35; Al -0.99 2.05 9.70; Cu 2.57 -0.13 -9.65; Al -5.79 3.99 7.21; Al -3.38 3.39 9.03; Al -1.00 -2.32 -10.00; Al 3.78 2.08 -9.37; Al 1.39 -4.13 -9.40; Al 1.42 -4.29 9.62; Al 3.81 2.05 9.71; Cu -4.57 -0.13 -9.65; Cu 5.02 -2.05 9.35; Al -3.41 -4.14 -9.40; Al -0.99 -0.38 10.85; Al 3.80 -2.32 -10.00; Al 1.40 3.93 -10.13; Al -3.39 -4.29 9.62; Al -3.40 3.93 -10.13; Al 3.81 -0.38 10.86; Al -0.99 -3.58 11.00; Al 1.41 1.43 11.45; Al -1.00 0.36 -11.64; Al 1.41 -1.76 11.56; Al 1.40 -1.48 -11.64; Al 1.40 1.51 -11.64; Cu 0.22 3.68 11.28; Al -3.39 1.43 11.45; Cu -2.19 3.68 11.29; Cu 2.61 3.68 11.29; Al -3.39 -1.76 11.56; Al -1.00 3.43 -11.64; Al 3.81 -3.58 11.00; Al -3.40 -1.48 -11.64; Al -3.40 1.51 -11.64; Al 3.80 0.36 -11.64; Cu 0.20 -3.82 -11.64; Cu -2.20 -3.82 -11.64; Cu 2.60 -3.82 -11.64; Al 3.80 3.43 -11.64; Cu -4.58 3.68 11.28; Al -0.99 2.07 12.80; Cu 0.23 -0.13 13.08; Cu 5.00 -3.82 -11.64; Cu -2.23 -0.13 13.08; Cu 2.57 -0.13 13.08; Al 3.81 2.07 12.80; Al -1.00 -2.32 -13.28; Al 1.41 -4.15 12.82; Al 1.40 3.93 -13.16; Cu -4.57 -0.13 13.08; Al -3.40 -4.15 12.82; Al 3.80 -2.32 -13.28; Al -3.40 3.93 -13.16"}, "run_times": ["relaxations with the learned potential PET-MAD, which propose the guest's sites, 3 runs (96 to 168 atoms): 144 to 241 s each on 16 vCPUs (AMD EPYC, Intel Xeon).", "r²SCAN relaxation, 13 runs (96 to 168 atoms): 84 to 984 s each on 8 vCPUs (AMD EPYC, AMD EPYC 9755, Intel Xeon).", "r²SCAN single point, with a search for lower electronic states, in the DFT code, 2 runs (96 atoms): 299 to 375 s each on 8 vCPUs (AMD EPYC).", "PBEsol stresses of the perfect crystal, for its lattice, in the DFT code (6 atoms): 51 s on 16 vCPUs (AMD EPYC).", "PBEsol single point, with a search for lower electronic states, in the DFT code, 2 runs (96 atoms): 139 to 158 s each on 8 vCPUs (AMD EPYC, Intel Xeon).", "RPBE stresses of the perfect crystal, for its lattice, in the DFT code (6 atoms): 49 s on 16 vCPUs (AMD EPYC).", "RPBE single point, with a search for lower electronic states, in the DFT code, 2 runs (96 atoms): 138 to 393 s each on 8 vCPUs (AMD EPYC, Intel Xeon).", "r²SCAN single point, with a search for lower electronic states, in the DFT code, 4 runs (168 atoms): 674 to 861 s each on 16 vCPUs (AMD EPYC, Intel Xeon, Intel Xeon 6975P-C).", "PBEsol single point, with a search for lower electronic states, in the DFT code, 2 runs (168 atoms): 21 to 24 s each on one H100.", "PBEsol single point, with a search for lower electronic states, in the DFT code, 2 runs (168 atoms): 178 to 584 s each on 16 vCPUs (AMD EPYC, AMD EPYC 9R45).", "RPBE single point, with a search for lower electronic states, in the DFT code, 2 runs (168 atoms): 21 to 24 s each on one H100.", "RPBE single point, with a search for lower electronic states, in the DFT code, 2 runs (168 atoms): 336 to 449 s each on 16 vCPUs (AMD EPYC, Intel Xeon 6975P-C).", "r²SCAN single point, with a search for lower electronic states, in the DFT code (168 atoms): 41 s on one H100."]}